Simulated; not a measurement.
{"formula": "Mg30NiFeO32", "space_group": "P4/mmm", "property": "orbital make-up of the electronic states", "method": {"name": "r²SCAN+U (U = 2.4 eV on Ni and 2.5 eV on Fe), with Löwdin's projections of the states", "program": "our DFT code", "known_error": "In our tests on eleven compounds of Cr to Ni, VASP's U, which acts on other orbitals than our DFT code's, gave the d states 1 to 9 points more of the valence edge, in one made the lowest empty state another band's, and moved the d states' centre up by up to 0.4 eV and the anion's p down by up to 0.6 in the five where those were compared, while another choice of orbitals often changes a share by 10 to 60% of itself."}, "notes": ["Our DFT code projects the states on free atoms' orbitals, made orthogonal by Löwdin's method, and our own script averages over energy, so counts and shares are approximate.", "A shell's centre is the mean energy of the middle 80% of its filled states, over all its element's atoms, and its marks are the means around their 10% and 90% points. Its count includes its share of the bonds, so a formally empty shell has one too.", "What a shell has below the lowest energy that is counted, as in the 2s bands of N, O and F, is left out, so its count can be short.", "Energies are from the valence-band top, and states are counted down to −12 eV. A shell may have gaps between its marks, so its centre is a mean and needn't be a level. Weight in a distant band can pull a mark far out, and the centre too.", "The U lowers the filled states of the shell that it acts on and raises the empty ones, so these figures depend on its size.", "The shares of the highest filled and the lowest empty state are means over any states that are degenerate with them. Those within 0.3 eV can differ, since a flatter band nearby can outweigh that state.", "The rest of the states lies in shells that aren't named, such as most elements' outer s, or in no orbital, as between the atoms. Most metals' empty p shells aren't projected on, so their neighbours' counts and shares take in part of that weight.", "The remaining notes are on the crystal's structure and ground state.", "In our tests on oxides, the gap in r²SCAN with a U missed measured ones by 0.5 eV on average, and was about as often too wide as too narrow.", "r²SCAN+U can choose the wrong magnetic order, or give one to a crystal that really has none."], "caution": "The crystal's structure or ground state is in some doubt; see the notes after the results.", "values": {"filled_shells": {"Ni 3d": {"electrons_per_atom": 8.2, "centre_eV": -3.98, "lower_mark_eV": -6.4, "upper_mark_eV": -2.1}, "Fe 3d": {"electrons_per_atom": 6.2, "centre_eV": -3.36, "lower_mark_eV": -6.2, "upper_mark_eV": -0.2}, "O 2p": {"electrons_per_atom": 5.5, "centre_eV": -3.81, "lower_mark_eV": -5.8, "upper_mark_eV": -2.5}}, "shares_within_0.3_eV_of_the_valence_band_top_percent": {"Fe 3d": 86, "O 2p": 13, "the rest": 1}, "shares_within_0.3_eV_of_the_conduction_band_bottom_percent": {"Ni 3d": 83, "O 2p": 13, "the rest": 4}, "shares_of_the_highest_filled_state_percent": {"Fe 3d": 86, "O 2p": 13, "the rest": 1}, "shares_of_the_lowest_empty_state_percent": {"Ni 3d": 84, "O 2p": 12, "the rest": 4}, "other_spins_edge_below_the_valence_band_top_eV": 0.91, "other_spins_edge_above_the_conduction_band_bottom_eV": 0.68, "top_and_bottom_have_opposite_spins": true}, "structure": {"cell": {"a": 8.425, "c": 8.403}, "sites": [["Mg", "1a", 0, 0, 0], ["Mg", "1b", 0, 0, 0.5], ["Mg", "2e", 0, 0.5, 0.5], ["Mg", "2f", 0, 0.5, 0], ["Mg", "4j", 0.2505, 0.2505, 0], ["Mg", "4k", 0.2503, 0.2503, 0.5], ["Mg", "8s", 0.2499, 0, 0.2501], ["Mg", "8t", 0.2492, 0.5, 0.2495], ["Ni", "1c", 0.5, 0.5, 0], ["Fe", "1d", 0.5, 0.5, 0.5], ["O", "2g", 0, 0, 0.2496], ["O", "2h", 0.5, 0.5, 0.2509], ["O", "4i", 0, 0.5, 0.2487], ["O", "4l", 0.2501, 0, 0], ["O", "4m", 0.2492, 0, 0.5], ["O", "4n", 0.2493, 0.5, 0], ["O", "4o", 0.2434, 0.5, 0.5], ["O", "8r", 0.2505, 0.2505, 0.2498]], "relaxed_in": "r²SCAN+U (U = 2.4 eV on Ni and 2.5 eV on Fe)", "starting_structure": "a calculated one from the Materials Project"}, "ground_state": {"method": "r²SCAN+U", "program": "our DFT code", "energy_above_hull_meV_per_atom": 5, "magnetic_order": "ferrimagnetic", "kind_of_order_is_decided_in_this_method": false}, "notes_on_the_results": {"notes": ["The remaining notes are on the crystal's structure and ground state.", "The lowest calculated mixture of competing phases rests on the fitted energy of Ni, with which that metal's compounds are usually off by 0.1 eV for each of its atoms, and seldom by over 0.3. Alloys and other metal-rich compounds of Ni are left out in r²SCAN+U, and one of them might lower the mixture.", "The magnetic order is undecided, since the lowest states are too close to rank with confidence.", "The electrons with a U may settle in several states, and this is the lowest that a search found in this cell."]}, "run_times": {"this_property": ["Our DFT code, r²SCAN+U single point with density of states (64 atoms, 3×3×3 k-mesh, 7×7×7 k-mesh for the density of states, spin-polarised): 2.5 min on 16 vCPUs (AMD EPYC)."]}}